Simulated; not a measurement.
{"formula": "NiIrGa", "space_group": "Cm", "property": "magnetic ground state among collinear orders", "method": {"name": "r²SCAN", "program": "dft", "known_error": "On metals of V to Ni other than oxides and halides in our tests, it told rightly whether a magnet has a net moment or is an antiferromagnet in 82 of 96, made strong magnets' net moments 14% too large on average, and gave moments to 13 of 22 that have no magnetic order. Its competing phases and elements may have used any of our builds. Put on one zero, their energies agreed within 0.13 meV per atom in nine of ten, but about one magnetic run in fifty ended in another state."}, "notes": ["The moments are spins alone, and a site's is that within a sphere whose radius is about 0.4 of its atom's shortest bond.", "A label such as Ni1 counts that element's sites, in the structure's order.", "The values with spin–orbit coupling rest on a further run, with no atom moved and the spins started along c. All the others leave it out.", "Moments that are too large can reverse the polarisation's sign, as they do in iron.", "In our tests r²SCAN made most magnetic metals' net moments too large, a few by over half. A weak moment can be several times too large, and even a large one may not be real."], "caution": "Some of these results are doubtful; see the notes after them.", "structure": {"cell": {"a": 7.732, "b": 3.908, "c": 5.193, "beta": 100.05}, "sites": [["Ni", "2a", 0, 0, 0], ["Ni", "2a", 0.3255, 0, 0.1586], ["Ir", "2a", 0.3437, 0, 0.6726], ["Ir", "2a", 0.6521, 0, 0.3326], ["Ga", "2a", 0.6758, 0, 0.8562], ["Ga", "2a", 0.9895, 0, 0.4793]], "relaxed_in": "r²SCAN", "starting_structure": "a calculated one from the Alexandria database"}, "values": {"magnetic_order": "ferromagnetic", "kind_of_order_is_decided_in_this_method": true, "net_moment_μB_per_formula_unit": 0.6, "magnetisation_T": 0.18, "site_moments_μB": {"Ni1": 0.23, "Ni2": 0.76, "Ir1": 0.12, "Ir2": 0.2}, "spin_polarisation_at_fermi_level_percent": -16, "with_spin_orbit": {"sizes_of_spin_moments_μB": {"Ni": {"from": 0.2, "to": 0.7}, "Ir": 0.14}, "net_spin_moment_μB_per_formula_unit": 0.54}, "without_it_on_the_same_k_points": {"sizes_of_spin_moments_μB": {"Ni": {"from": 0.22, "to": 0.75}, "Ir": 0.15}, "net_spin_moment_μB_per_formula_unit": 0.58}, "list_of_orders": [{"order": "parallel spins", "energy_meV_per_magnetic_atom": 0}, {"order": "spins opposed in none of the Ni2–Ni2 pairs at 3.91 Å, none at 4.33 Å and half at 5.19 Å", "energy_meV_per_magnetic_atom": 13.6}, {"order": "spins opposed in none of the Ni2–Ni2 pairs at 3.91 Å, none at 4.33 Å and all at 5.19 Å", "energy_meV_per_magnetic_atom": 21}, {"order": "spins opposed in all of the Ni2–Ni2 pairs at 3.91 Å, half at 4.33 Å and all at 5.19 Å", "energy_meV_per_magnetic_atom": 28}]}, "ground_state": {"method": "r²SCAN", "program": "dft", "energy_above_hull_meV_per_atom": 23}, "notes_on_the_results": {"notes": ["By their coarse meshes of k-points, the list's energies can be several meV off.", "The polarisation is averaged over about 0.1 eV, and is negative since it favours the minority spin.", "Another structure of this formula, one from Alexandria in space group C2/m, lies 6 meV per atom below the crystal.", "This is the lowest state found from eight collinear starts. The list's distances and energies, per magnetic atom, are from rougher runs with fewer k-points, on the structure relaxed from parallel spins. With the two compared states relaxed and with the full k-points, the best other state of short period (spins opposed in none of the pairs at 3.91 Å, none at 4.33 Å and all at 5.19 Å) lies 17.7 meV per magnetic atom higher. An order that turns over less often, as with two layers up and two down, or unevenly, as with one spin in four, lies closer to parallel spins, at +7.6 meV per magnetic atom with the full k-points, but isn't counted as the best other state. The list leaves out further states, from +28 up. The atoms that count as magnetic here are half of the Ni."]}}